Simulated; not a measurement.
{"formula": "PdO2", "space_group": "P6_3mc", "property": "spontaneous polarisation and its reversal", "method": {"name": "r²SCAN+rVV10, by the Berry phase along a path from a relaxed non-polar structure, at 0 K", "program": "The DFT code, with our own scripts for that structure, the path, the branch and the barrier", "known_error": "In our tests on 22 ferroelectric phases, the polarisation at 0 K was typically 28% from the one measured at finite temperature and usually too high, by half or more in all five with barriers under 5 meV per atom. At worst it was 6.6 times the measured one in SrBi₂Ta₂O₉ and 3.5 times in Sn₂P₂S₆, or 1.9 and 2.3 times other published values, which we took up only after seeing those misses. No measurement tests the barrier or the field."}, "notes": ["The reference was relaxed with its symmetry held, and is given with its own axes, origin and order of sites.", "The reference is the top of the path. Another route could be easier.", "The search went on to far references, which take a large shear, or a shift of over 1.2 Å for some atom or 0.56 Å as a root mean square.", "References were sought only in the crystal's primitive cell. An antipolar order that needs a larger cell wasn't tried, and could lie far lower, even below the crystal.", "The remaining notes are on the crystal's structure and ground state.", "In our tests on compounds of Rh, Ir, Pd, Pt or Au with oxygen or a halogen, the gap in r²SCAN+rVV10 was typically 30 to 50% narrower than HSE06's, which may itself be too wide."], "caution": "The crystal's structure or ground state is in some doubt; see the notes after the results.", "structure": {"cell": {"a": 3.049, "c": 8.374}, "sites": [["Pd", "2b", "1/3", "2/3", 0], ["O", "2a", 0, 0, 0.1157], ["O", "2b", "1/3", "2/3", 0.3844]], "relaxed_in": "r²SCAN+rVV10", "starting_structure": "a calculated one from the Alexandria database"}, "values": {"spontaneous_polarisation_μC_per_cm2": 0, "switching_barrier_upper_bound_meV_per_atom": 8.1, "polar_well_depth_upper_bound_meV_per_atom": 8.1, "ideal_switching_field_upper_bound_MV_per_cm": null, "reference_band_gap_eV": 1.24, "reference_energy_above_the_crystal_meV_per_atom": 8.1, "reference_structure": {"space_group": "Cmce", "cell": {"a": 3.06, "b": 5.251, "c": 8.599}, "sites": [["Pd", "4a", 0, 0, 0], ["O", "8f", 0, 0.1655, 0.3871]]}}, "ground_state": {"method": "r²SCAN+rVV10", "program": "dft", "energy_above_hull_meV_per_atom": 32, "magnetic_order": "none"}, "notes_on_the_results": {"notes": ["The polarisation is under 0.3 μC/cm², which the calculation doesn't resolve, and is given as 0. The polarisation is the change from the reference, a non-polar structure halfway to the reversed crystal, on the one branch that the Berry phase follows over 7 points of a path from there to the crystal, which are interpolated and not relaxed. It is the charge that this route carries, and one that moves other atoms, or turns whole molecules, can give another size or the opposite sign.", "No switching field is given, since the polarisation is under 1 μC/cm².", "The path has a gap at every point that was calculated.", "A far one, in space group Cmcm, lies 662 meV per atom above the crystal. It gives no polarisation, since it has no gap, or one under 0.15 eV, in r²SCAN+rVV10 (whose gaps are usually too narrow).", "The remaining notes are on the crystal's structure and ground state.", "The crystal lies 32 meV per atom above another structure of this formula, one built by analogy with a form of PtO₂, in space group Pnnm."]}, "run_times": {"this_property": ["r²SCAN+rVV10 relaxation, 5 runs (6 atoms): from 10 s (144 k-points, 7 steps) to 24 s (160 k-points, 15 steps) on 4 vCPUs (AMD EPYC), summing to 81 s.", "r²SCAN+rVV10 relaxation, 5 runs (6 atoms): from 6 s (576 k-points, 2 steps) to 16 s (576 k-points, 10 steps) on 16 vCPUs (AMD EPYC), summing to 52 s.", "r²SCAN+rVV10 single point, 2 runs (6 atoms): 12 s (1,764 k-points) and 20 s (1,296 k-points) on 4 vCPUs (Intel Xeon).", "r²SCAN+rVV10 single point (6 atoms, 1,400 k-points): 7 s on 16 vCPUs (AMD EPYC).", "r²SCAN+rVV10 single point with band energies, 3 runs (6 atoms, 144 k-points): from 5 s (bands at 10 k-points) to 9 s (bands at 158 k-points) on 4 vCPUs (AMD EPYC), summing to 21 s.", "r²SCAN+rVV10 single point with Berry-phase polarisation, 7 runs (6 atoms, 484 k-points): 5 to 12 s each on 4 vCPUs (AMD EPYC), summing to 57 s.", "Together these used 28 vCPU-minutes."]}}